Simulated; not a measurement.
{"formula": "CaCu9Ag2", "space_group": "R-3m", "property": "relaxed structure and formation energy", "method": {"name": "r²SCAN", "program": "dft", "known_error": "On alloys and other crystals with few anions or none in our tests, it missed measured formation enthalpies by 0.05 eV per atom and volumes by 1.5% on average. Its competing phases and elements may have used any of our builds. Put on one zero, their energies agreed within 0.13 meV per atom in nine of ten, but about one magnetic run in fifty ended in another state."}, "notes": ["A learned potential took the relaxation's first steps, and DFT finished it. No distortion of lower symmetry was looked for, except any that an order of spins or orbitals brings, so the crystal may be unstable against one.", "The hull is built from a list of measured and predicted phases of these elements, in the same method. Most of those were relaxed by a learned potential and then loosely by DFT, which in a few left the potential's cell as it was.", "In our tests the cohesive energies of 22 transition metals missed by 0.4 eV per atom on average, and a compound carries its elements' errors in proportion.", "The states at the Fermi level are averaged over about 0.1 eV.", "A label such as Cu1 counts that element's sites, in the structure's order.", "The formation energy is relative to fcc Ca, fcc Cu and fcc Ag.", "Our list of phases has no other structure of this formula, so none was compared."], "structure": {"cell": {"a": 4.95, "c": 23.769}, "sites": [["Ca", "3a", 0, 0, 0], ["Cu", "3b", 0, 0, 0.5], ["Cu", "6c", 0, 0, 0.3337], ["Cu", "18h", 0.1651, 0.8349, 0.2484], ["Ag", "6c", 0, 0, 0.1457]], "relaxed_in": "r²SCAN", "before_relaxation": {"source": "a calculated one from the Alexandria database", "space_group": "R-3m", "cell": {"a": 4.991, "c": 24.336}, "sites": [["Ca", "3a", 0, 0, 0], ["Cu", "3b", 0, 0, 0.5], ["Cu", "6c", 0, 0, 0.3334], ["Cu", "18h", 0.1654, 0.8346, 0.2486], ["Ag", "6c", 0, 0, 0.146]]}}, "values": {"formation_energy_eV_per_atom": -0.035, "energy_above_hull_meV_per_atom": 37, "cohesive_energy_eV_per_atom": 3.61, "band_gap_eV": 0.0, "states_at_fermi_level_per_eV_per_atom": 0.31, "unenhanced_sommerfeld_coefficient_mJ_per_K2_per_mol_of_atoms": 0.74, "density_g_per_cm3": 8.18, "volume_Å3_per_atom": 14.01, "magnetic_order": "none", "dimensions_of_bonding": 3, "is_polar": false, "nearest_neighbours_Å": {"Cu–Cu": 2.42, "Cu–Ag": 2.82, "Ca–Cu": 2.86}, "neighbours": {"Ca": "18 Cu (6 at 2.86 and 12 at 3.19 Å) and 2 Ag at 3.46 Å", "Cu1": "6 Cu at 2.42 Å and 6 Ag at 2.90 Å [icosahedron]", "Cu2": "9 Cu (6 at 2.47 and 3 at 2.86 Å) and 3 Ca at 2.86 Å", "Cu3": "7 Cu at 2.42 to 2.50 Å, 3 Ag (1 at 2.82 and 2 at 2.87 Å) and 2 Ca at 3.19 Å [icosahedron]", "Ag": "12 Cu (3 at 2.82, 6 at 2.87 and 3 at 2.90 Å), 3 Ag at 3.03 Å and 1 Ca at 3.46 Å"}, "lowest_mixture_of_other_formulas": [{"formula": "Cu", "share_of_atoms": 0.571}, {"formula": "Ca2Ag7", "space_group": "Cmcm", "share_of_atoms": 0.214, "formation_energy_eV_per_atom": -0.218, "structure_is_from": "the Materials Project"}, {"formula": "CaCu5", "space_group": "P6/mmm", "share_of_atoms": 0.214, "formation_energy_eV_per_atom": -0.115, "structure_is_from": "the Materials Project"}], "energy_above_that_mixture_meV_per_atom": 37}, "notes_on_the_results": {"notes": ["No lower state came from starting with parallel spins."]}, "run_times": {"relaxation_and_ground_state": ["The learned potential PET-MAD, first guess at the structure, which DFT may not use (12 atoms): 19 s on 4 vCPUs (AMD EPYC).", "r²SCAN single point, 5 runs (12 atoms): from 11 s (196 k-points, light settings) to 26 s (500 k-points) on 4 vCPUs (Intel Xeon), summing to 92 s.", "r²SCAN relaxation (12 atoms, 256 k-points, 4 steps): 12 s on 16 vCPUs (Intel Xeon).", "r²SCAN single point with band energies (12 atoms, 256 k-points, bands at 150 k-points): 25 s on 16 vCPUs (Intel Xeon).", "Together these used 17 vCPU-minutes."]}}